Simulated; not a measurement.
{"subject": "A step of wet etching: the Si–O bond of Si(OH)₃–OH, attacked in water by H₂O₂, keeping its O–O bond, with 3 further water molecules", "context": "The molecule can be a dissolved product of etching. The etchant is met in peroxide baths. Clusters and etchants are crossed systematically, so this needn't be a workable etch, and one step's rate isn't a film's etch rate.", "cluster_smiles": "O[Si:1](O)(O)[OH:2]", "etchant_smiles": "[OH:3]O", "numbered_atoms": "1 is the centre, 2 leaves it, and 3 or an atom like it attacks. Protons on N, O, S and halogens are free to move, so the names are of the starting forms.", "total_charge": 0, "method": {"search": "A learned potential (OrbMol-v2), with a correction for the solvent that we fitted to DFT, searched at random for the complexes, intermediates and saddles, with protons passing directly or by way of the other molecules. It kept only paths on which the named etchant breaks the named bond, though a water may bind the centre too, and which leave the cluster's other bonds whole. So an attack by another of the molecules, on another bond or on a capping group may be faster. Most of that search ran on a quicker network that we taught to copy the potential, which then refined the lowest. All structures are closed shells, so no path by way of radicals, or of the solid's own electrons and holes, was searched.", "structures_and_vibrations": "B3LYP-D4 in PySCF, in a C-PCM continuum of water with SMD's radii (but at least 2 Å for metals), then converged the lowest candidates, followed each saddle downhill to both its ends by relaxations in short steps, and gave the vibrations, by differences of its forces. Its basis is def2-SVP on H to F, and def2-TZVP on heavier atoms without the main groups' f functions, with diffuse functions on N, chalcogens and halogens. Every structure, vibration and energy here is from DFT or beyond. ", "energies": "Final energies are single points by PySCF, in the def2-TZVPD basis with density fitting, in SMD's continuum of water at 25 °C, with SMD18's radii for Br and I and at least 2 Å for each metal. Elements past Kr have def2's scalar-relativistic core potentials, and there is no other relativity, no spin–orbit coupling and no counterpoise correction. The second continuum is C-PCM, with 1.2 times the van der Waals radii (1.32 Å for H, and at least 2.4 Å for metals) and no surface tensions. The values in a vacuum are on the same structures. There most ions with two or more negative charges don't bind their last electrons, which only the basis holds in. CCSD(T) is a composite estimate of its basis limit in a vacuum, with ωB97M-V's solvation energy added: Hartree–Fock in quadruple zeta, MP2's correlation extrapolated from triple and quadruple zeta (both by PySCF), and Psi4's DLPNO-CCSD(T) less its local MP2 in triple zeta, with its normal cut-offs, but for a tight one on pairs and looser ones on triples. The bases are jun-cc-pV(n+d)Z for H, B to F and Al to Cl, cc-pwCVnZ for the d block, and aug-cc-pwCVnZ less its highest diffuse shell for the heavier p block, with core potentials from Cu on. The d block's outer cores and the heavier p block's d shells are correlated, and other cores are frozen. On 14 small reactions of ours, the local approximation was 0.014 eV (0.6% of their mean size) from canonical CCSD(T) on average, and at most 0.04 eV (3%), and bound every complex a little too weakly.", "charges_and_bond_orders": "Charges, Wiberg's bond orders (both in intrinsic atomic orbitals) and frontier levels are ωB97M-V's in SMD. Atoms are numbered by their lines in that point's own structure, and angles are in degrees.", "free_energies": "A free energy adds to each method's energy the zero-point and thermal terms of a rigid rotor and harmonic oscillator, with Grimme's free-rotor entropy for soft modes, at 1 mol/L. Each state is the lowest arrangement that was found for it, with no symmetry number or entropy of conformers, so values are for one bond. Changes of conformer and of hydrogen bonds, the moves of protons away from an intermediate's centre or within the reactants' and products' complexes, and a metal's uptake of water are all taken to be fast.", "barriers_and_rates": "The barrier is the largest rise in free energy along the path, from the separate reactants, their complex, or any intermediate that is reached before that rise's top. B3LYP-D4, with estimated thermal terms, judges which minima off the path are so reached. But where such a minimum seemed deep enough to raise the barrier, and its way in lay within about 30 kJ/mol of that top, ωB97M-V at 25 °C settles it for all methods. Every method's barrier is along the path that is lowest by ωB97M-V, which needn't be its own lowest. Rates are Eyring's, with no tunnelling or recrossing. The continuum is that of pure water at 25 °C at every temperature, which is a rough stand-in for a hot or concentrated bath, and its own entropy is counted in the energy. Bringing molecules together costs a gas's entropy here, so a barrier from the separate reactants probably grows too fast with temperature, by roughly 15 kJ/mol in 100 K, and these rates give no reliable activation energy."}, "known_errors": "These calculations missed their check against measurements, in every method. On 31 measured rates of molecules in water, ωB97M-V's barriers are 13 kJ/mol (17%) off on average, which is over a hundredfold in rate. It orders 49 of 53 clearly different pairs of molecules' rates rightly, but its differences are about as far off as the measured ones are large. Against 19 etch rates of Si, Ge and their compounds, each taken as one site's barrier, it's 27 kJ/mol (30%) off, and orders only 16 of 21 clear pairs rightly, so it doesn't predict selectivities. Its 22 activation energies are 30 kJ/mol (51%) too low on average. No molecule tested an oxidation, fluoride's attack on Si, or any bond of Si or Ge but Si–O, and nothing tested HfO₂, ZrO₂, a low-k film or any III–V compound but AlN. For Si–O bonds, ωB97M-V's barriers are 13 kJ/mol (19%) too high on average for four methylsiloxanes with H₃O⁺ and OH⁻, but 30 (30%) too low against six etch rates of silica. In our own tests, three new searches in place of the one, with an earlier and less thorough way of following them up, moved 102 barriers by 4 kJ/mol (6%) on average, 13 of them by over 10, and by at most 26. Converging and vibrating the structures again in a triple-zeta basis on every atom moved 21 smaller cases' barriers by 1.2 kJ/mol (1.4%) on average, and by at most 4. The forces leave out the grid's response. Adding it, on a finer grid, moved 34 structures' free energies by 0.3 kJ/mol on average (0.4% of a typical barrier), and by at most 3.", "separate_reactants": {"about": "The zero of every level is the cluster alone at 1 mol/L, and the etchant together with its waters at 1 mol/L, each in the continuum.", "cluster": {"centre": "Si2", "centre's_charge": 1.97, "centre's_neighbours": [{"atoms": "Si2–O5", "group": "OH, which leaves", "length_ang": 1.635, "bond_order": 0.75, "charge": -0.92, "hydrogen_bonds_accepted": 0}, {"atoms": "Si2–O1", "group": "OH", "length_ang": 1.635, "bond_order": 0.75, "charge": -0.92, "hydrogen_bonds_accepted": 0, "angle_from_the_leaving_atom": 114}, {"atoms": "Si2–O3", "group": "OH", "length_ang": 1.635, "bond_order": 0.75, "charge": -0.92, "hydrogen_bonds_accepted": 0, "angle_from_the_leaving_atom": 101}, {"atoms": "Si2–O4", "group": "OH", "length_ang": 1.635, "bond_order": 0.75, "charge": -0.92, "hydrogen_bonds_accepted": 0, "angle_from_the_leaving_atom": 114}], "highest_filled_eV": -11.397, "lowest_empty_eV": 0.559}, "etchant_with_its_waters": {"molecules": "H₂O₂ + 3 H₂O", "highest_filled_eV": -10.452}}, "mechanism": "associative: the centre takes a new group, and the bond breaks afterwards", "lowest_path_found": [{"point": "the reactants' complex", "molecules": "SiH₄O₄ + H₂O₂ + 3 H₂O", "free_energy_at_25_C_kJ_per_mol": {"ωB97M-V": 18.0, "PBE0-D3(BJ)": 13.1, "r²SCAN-D4": 11.2, "LC-ωPBE-D3(BJ)": 20.6, "CCSD(T)": 20.7, "ωB97M-V in C-PCM": 15.4}, "energy_without_thermal_terms_by_ωB97M-V_kJ_per_mol": -45.4, "centre": "Si2", "centre's_charge": 1.95, "centre's_neighbours": [{"atoms": "Si2–O5", "group": "OH, which leaves", "length_ang": 1.646, "bond_order": 0.72, "charge": -0.91, "hydrogen_bonds_accepted": 1}, {"atoms": "Si2–O1", "group": "OH", "length_ang": 1.635, "bond_order": 0.76, "charge": -0.94, "hydrogen_bonds_accepted": 0, "angle_from_the_leaving_atom": 106}, {"atoms": "Si2–O3", "group": "OH", "length_ang": 1.637, "bond_order": 0.75, "charge": -0.92, "hydrogen_bonds_accepted": 0, "angle_from_the_leaving_atom": 114}, {"atoms": "Si2–O4", "group": "OH", "length_ang": 1.628, "bond_order": 0.77, "charge": -0.94, "hydrogen_bonds_accepted": 0, "angle_from_the_leaving_atom": 111}]}, {"point": "saddle 1", "what": "Between the two ends of its descents, Si2–O7 forms and H18 moves from O7 to O8.", "unstable_mode_per_cm": "385i", "that_mode_mostly_changes": ["O7–H18", "O8–H18"], "free_energy_at_25_C_kJ_per_mol": {"ωB97M-V": 72.9, "PBE0-D3(BJ)": 69.7, "r²SCAN-D4": 58.0, "LC-ωPBE-D3(BJ)": 73.9, "CCSD(T)": 81.3, "ωB97M-V in C-PCM": 73.6}, "energy_without_thermal_terms_by_ωB97M-V_kJ_per_mol": 11.3, "note": "By ωB97M-V, with the thermal terms, it lies under a neighbouring minimum, and so is no barrier from that side.", "centre": "Si2", "centre's_charge": 1.88, "centre's_neighbours": [{"atoms": "Si2–O5", "group": "OH, which leaves", "length_ang": 1.686, "bond_order": 0.66, "charge": -0.88, "hydrogen_bonds_accepted": 1}, {"atoms": "Si2–O1", "group": "OH", "length_ang": 1.71, "bond_order": 0.64, "charge": -0.95, "hydrogen_bonds_accepted": 0, "angle_from_the_leaving_atom": 93}, {"atoms": "Si2–O3", "group": "OH", "length_ang": 1.68, "bond_order": 0.67, "charge": -0.89, "hydrogen_bonds_accepted": 1, "angle_from_the_leaving_atom": 119}, {"atoms": "Si2–O4", "group": "OH", "length_ang": 1.666, "bond_order": 0.72, "charge": -0.92, "hydrogen_bonds_accepted": 0, "angle_from_the_leaving_atom": 120}, {"atoms": "Si2–O7", "group": "O(O)", "length_ang": 1.955, "bond_order": 0.37, "charge": -0.45, "hydrogen_bonds_accepted": 1, "angle_from_the_leaving_atom": 84}], "other_changing_bonds": [{"atoms": "O7–H18", "length_ang": 1.25, "bond_order": 0.38}, {"atoms": "O8–H18", "length_ang": 1.171, "bond_order": 0.46}]}, {"point": "intermediate 1", "what": "an adduct", "molecules": "SiH₅O₆⁻ + H₃O⁺ + 2 H₂O", "free_energy_at_25_C_kJ_per_mol": {"ωB97M-V": 77.3, "PBE0-D3(BJ)": 72.1, "r²SCAN-D4": 60.2, "LC-ωPBE-D3(BJ)": 78.3, "CCSD(T)": 84.4, "ωB97M-V in C-PCM": 78.2}, "energy_without_thermal_terms_by_ωB97M-V_kJ_per_mol": 11.5, "centre": "Si2", "centre's_charge": 1.88, "centre's_neighbours": [{"atoms": "Si2–O5", "group": "OH, which leaves", "length_ang": 1.679, "bond_order": 0.7, "charge": -0.92, "hydrogen_bonds_accepted": 0}, {"atoms": "Si2–O1", "group": "OH", "length_ang": 1.686, "bond_order": 0.67, "charge": -0.88, "hydrogen_bonds_accepted": 1, "angle_from_the_leaving_atom": 126}, {"atoms": "Si2–O3", "group": "OH", "length_ang": 1.693, "bond_order": 0.66, "charge": -0.89, "hydrogen_bonds_accepted": 1, "angle_from_the_leaving_atom": 119}, {"atoms": "Si2–O4", "group": "OH", "length_ang": 1.773, "bond_order": 0.52, "charge": -0.84, "hydrogen_bonds_accepted": 1, "angle_from_the_leaving_atom": 89}, {"atoms": "Si2–O6", "group": "O(O)", "length_ang": 1.813, "bond_order": 0.51, "charge": -0.59, "hydrogen_bonds_accepted": 0, "angle_from_the_leaving_atom": 86}]}, {"point": "saddle 2", "what": "Between the two ends of its descents, H18 moves from O8 to O4.", "unstable_mode_per_cm": "352i", "that_mode_mostly_changes": ["O4–H18", "O8–H18"], "free_energy_at_25_C_kJ_per_mol": {"ωB97M-V": 72.4, "PBE0-D3(BJ)": 67.3, "r²SCAN-D4": 55.2, "LC-ωPBE-D3(BJ)": 73.0, "CCSD(T)": 79.6, "ωB97M-V in C-PCM": 72.3}, "energy_without_thermal_terms_by_ωB97M-V_kJ_per_mol": 10.7, "note": "By ωB97M-V, with the thermal terms, it lies under a neighbouring minimum, and so is no barrier from that side.", "centre": "Si2", "centre's_charge": 1.88, "centre's_neighbours": [{"atoms": "Si2–O5", "group": "OH, which leaves", "length_ang": 1.676, "bond_order": 0.7, "charge": -0.92, "hydrogen_bonds_accepted": 0}, {"atoms": "Si2–O1", "group": "OH", "length_ang": 1.683, "bond_order": 0.68, "charge": -0.88, "hydrogen_bonds_accepted": 1, "angle_from_the_leaving_atom": 126}, {"atoms": "Si2–O3", "group": "OH", "length_ang": 1.689, "bond_order": 0.66, "charge": -0.89, "hydrogen_bonds_accepted": 1, "angle_from_the_leaving_atom": 119}, {"atoms": "Si2–O4", "group": "OH", "length_ang": 1.791, "bond_order": 0.49, "charge": -0.8, "hydrogen_bonds_accepted": 1, "angle_from_the_leaving_atom": 88}, {"atoms": "Si2–O6", "group": "O(O)", "length_ang": 1.804, "bond_order": 0.52, "charge": -0.59, "hydrogen_bonds_accepted": 0, "angle_from_the_leaving_atom": 87}], "other_changing_bonds": [{"atoms": "O4–H18", "length_ang": 1.269, "bond_order": 0.36}, {"atoms": "O8–H18", "length_ang": 1.155, "bond_order": 0.47}]}, {"point": "intermediate 2", "what": "an adduct", "molecules": "SiH₆O₆ + 3 H₂O", "free_energy_at_25_C_kJ_per_mol": {"ωB97M-V": 62.9, "PBE0-D3(BJ)": 65.8, "r²SCAN-D4": 56.0, "LC-ωPBE-D3(BJ)": 67.2, "CCSD(T)": 67.5, "ωB97M-V in C-PCM": 63.5}, "energy_without_thermal_terms_by_ωB97M-V_kJ_per_mol": -4.2, "note": "It's the same molecule as intermediate 3, but for its conformer and any protons away from the centre, with a like group named as the one that leaves. So no saddle need be crossed between them.", "centre": "Si2", "centre's_charge": 1.88, "centre's_neighbours": [{"atoms": "Si2–O5", "group": "OH, which leaves", "length_ang": 1.665, "bond_order": 0.71, "charge": -0.92, "hydrogen_bonds_accepted": 0}, {"atoms": "Si2–O1", "group": "OH", "length_ang": 1.663, "bond_order": 0.71, "charge": -0.92, "hydrogen_bonds_accepted": 0, "angle_from_the_leaving_atom": 124}, {"atoms": "Si2–O3", "group": "OH", "length_ang": 1.67, "bond_order": 0.69, "charge": -0.9, "hydrogen_bonds_accepted": 1, "angle_from_the_leaving_atom": 118}, {"atoms": "Si2–O4", "group": "OH₂", "length_ang": 1.918, "bond_order": 0.37, "charge": -0.7, "hydrogen_bonds_accepted": 0, "angle_from_the_leaving_atom": 84}, {"atoms": "Si2–O6", "group": "O(O)", "length_ang": 1.768, "bond_order": 0.56, "charge": -0.59, "hydrogen_bonds_accepted": 0, "angle_from_the_leaving_atom": 90}]}, {"point": "intermediate 3", "what": "an adduct", "molecules": "SiH₆O₆ + 3 H₂O", "free_energy_at_25_C_kJ_per_mol": {"ωB97M-V": 61.6, "PBE0-D3(BJ)": 64.5, "r²SCAN-D4": 54.8, "LC-ωPBE-D3(BJ)": 66.1, "CCSD(T)": 65.8, "ωB97M-V in C-PCM": 62.0}, "energy_without_thermal_terms_by_ωB97M-V_kJ_per_mol": -3.9, "note": "It's the same molecule as intermediate 2, but for its conformer and any protons away from the centre, with a like group named as the one that leaves. So no saddle need be crossed between them.", "centre": "Si2", "centre's_charge": 1.88, "centre's_neighbours": [{"atoms": "Si2–O5", "group": "OH₂, which leaves", "length_ang": 1.917, "bond_order": 0.37, "charge": -0.7, "hydrogen_bonds_accepted": 0}, {"atoms": "Si2–O1", "group": "OH", "length_ang": 1.67, "bond_order": 0.69, "charge": -0.9, "hydrogen_bonds_accepted": 1, "angle_from_the_leaving_atom": 88}, {"atoms": "Si2–O3", "group": "OH", "length_ang": 1.666, "bond_order": 0.7, "charge": -0.92, "hydrogen_bonds_accepted": 0, "angle_from_the_leaving_atom": 84}, {"atoms": "Si2–O4", "group": "OH", "length_ang": 1.663, "bond_order": 0.71, "charge": -0.92, "hydrogen_bonds_accepted": 0, "angle_from_the_leaving_atom": 84}, {"atoms": "Si2–O7", "group": "O(O)", "length_ang": 1.769, "bond_order": 0.56, "charge": -0.59, "hydrogen_bonds_accepted": 0, "angle_from_the_leaving_atom": 173}]}, {"point": "saddle 3", "what": "Between the two ends of its descents, Si2–O5 breaks.", "unstable_mode_per_cm": "151i", "that_mode_mostly_changes": ["Si2–O5"], "free_energy_at_25_C_kJ_per_mol": {"ωB97M-V": 64.2, "PBE0-D3(BJ)": 69.9, "r²SCAN-D4": 61.3, "LC-ωPBE-D3(BJ)": 71.4, "CCSD(T)": 70.0, "ωB97M-V in C-PCM": 62.8}, "energy_without_thermal_terms_by_ωB97M-V_kJ_per_mol": 4.1, "centre": "Si2", "centre's_charge": 1.9, "centre's_neighbours": [{"atoms": "Si2–O5", "group": "OH₂, which leaves", "length_ang": 2.305, "bond_order": 0.2, "charge": -0.75, "hydrogen_bonds_accepted": 0}, {"atoms": "Si2–O1", "group": "OH", "length_ang": 1.65, "bond_order": 0.72, "charge": -0.9, "hydrogen_bonds_accepted": 1, "angle_from_the_leaving_atom": 82}, {"atoms": "Si2–O3", "group": "OH", "length_ang": 1.641, "bond_order": 0.75, "charge": -0.91, "hydrogen_bonds_accepted": 0, "angle_from_the_leaving_atom": 82}, {"atoms": "Si2–O4", "group": "OH", "length_ang": 1.646, "bond_order": 0.74, "charge": -0.91, "hydrogen_bonds_accepted": 0, "angle_from_the_leaving_atom": 79}, {"atoms": "Si2–O7", "group": "O(O)", "length_ang": 1.72, "bond_order": 0.6, "charge": -0.58, "hydrogen_bonds_accepted": 0, "angle_from_the_leaving_atom": 174}]}, {"point": "the products' complex", "molecules": "SiH₄O₅ + 4 H₂O", "free_energy_at_25_C_kJ_per_mol": {"ωB97M-V": 29.8, "PBE0-D3(BJ)": 25.8, "r²SCAN-D4": 21.5, "LC-ωPBE-D3(BJ)": 33.5, "CCSD(T)": 31.6, "ωB97M-V in C-PCM": 27.6}, "energy_without_thermal_terms_by_ωB97M-V_kJ_per_mol": -23.9, "centre": "Si2", "centre's_charge": 1.95, "centre's_neighbours": [{"atoms": "Si2–O5", "group": "OH₂, which leaves", "length_ang": 4.148, "bond_order": 0, "charge": -0.78, "hydrogen_bonds_accepted": 1}, {"atoms": "Si2–O1", "group": "OH", "length_ang": 1.621, "bond_order": 0.78, "charge": -0.95, "hydrogen_bonds_accepted": 0}, {"atoms": "Si2–O3", "group": "OH", "length_ang": 1.633, "bond_order": 0.76, "charge": -0.92, "hydrogen_bonds_accepted": 0}, {"atoms": "Si2–O4", "group": "OH", "length_ang": 1.623, "bond_order": 0.78, "charge": -0.94, "hydrogen_bonds_accepted": 0}, {"atoms": "Si2–O7", "group": "O(O)", "length_ang": 1.675, "bond_order": 0.65, "charge": -0.59, "hydrogen_bonds_accepted": 0}]}], "barrier": {"at_25_C_kJ_per_mol": {"ωB97M-V": 77.3, "PBE0-D3(BJ)": 72.1, "r²SCAN-D4": 61.3, "LC-ωPBE-D3(BJ)": 78.3, "CCSD(T)": 84.4, "ωB97M-V in C-PCM": 78.2}, "range_over_the_methods_kJ_per_mol": 23.1, "that_range_as_percent_of_ωB97M-V's_barrier": 30, "by_ωB97M-V_it_runs": "from the separate reactants to intermediate 1", "its_parts_by_ωB97M-V_kJ_per_mol": {"energy_in_a_vacuum": -64.7, "the_continuum": 76.3, "zero_point_energy": 10.7, "thermal_enthalpy": -4.5, "minus_T_times_entropy": 59.6}, "the_same_rise_by_the_structures'_B3LYP-D4_kJ_per_mol": 75.5}, "rates": [{"celsius": 25, "barrier_by_ωB97M-V_kJ_per_mol": 77.3, "log10_of_the_rate_per_second_with_1_mol_per_L_of_etchant": {"ωB97M-V": -0.8, "PBE0-D3(BJ)": 0.2, "r²SCAN-D4": 2.1, "LC-ωPBE-D3(BJ)": -0.9, "CCSD(T)": -2.0, "ωB97M-V in C-PCM": -0.9}, "log10_of_the_dilute_rate_constant_from_the_separate_reactants_by_ωB97M-V_L_per_mol_s": -0.8}, {"celsius": 80, "barrier_by_ωB97M-V_kJ_per_mol": 88.7, "log10_of_the_rate_per_second_with_1_mol_per_L_of_etchant": {"ωB97M-V": -0.3, "PBE0-D3(BJ)": 0.5, "r²SCAN-D4": 2.3, "LC-ωPBE-D3(BJ)": -0.4, "CCSD(T)": -1.3, "ωB97M-V in C-PCM": -0.4}}], "net_reaction": {"about": "That bond's reaction with the neutral reagent, between separate molecules in the continuum with no explicit water, each at 1 mol/L but for water, which is pure. Against eight measured equilibria, ωB97M-V's net reactions are 28 kJ/mol (109%) too favourable for the four in which HF replaces a borate's OH, and 6 (47%) off on average for the rest.", "smiles": "OO + O[Si](O)(O)O >> O + OO[Si](O)(O)O", "free_energy_at_25_C_kJ_per_mol": {"ωB97M-V": 23.8, "PBE0-D3(BJ)": 25.2, "r²SCAN-D4": 21.8, "LC-ωPBE-D3(BJ)": 26.2, "CCSD(T)": 22.7, "ωB97M-V in C-PCM": 22.8}, "energy_without_thermal_terms_by_ωB97M-V_kJ_per_mol": 14.8}, "other_saddles_or_held_points": {"about": "These are the structures' own B3LYP-D4 energies, with no thermal terms, above the reactants' complex. None is on the paths above.", "list": [{"between": ["intermediate 3", "intermediate 1"], "is_a_saddle": true, "energy_kJ_per_mol": 68.7, "changing_bonds_ang": ["O–H 1.25", "O–H 1.17"]}, {"between": ["the reactants' complex", "intermediate 3"], "is_a_saddle": true, "energy_kJ_per_mol": 93.1, "changing_bonds_ang": ["Si–O 1.88", "O–H 1.55", "O–H 1.54", "O–H 1.03", "O–H 1.17", "O–H 1.03", "O–H 1.25"]}]}, "starts_in_the_search": 11142, "series": ["Si–OH, with OH or OSiH₃ on the centre, in which what changes is the number of OSiH₃ groups on the centre", "Si–OH, with OH or F on the centre, in which what changes is the number of F groups on the centre", "Si(OH)₃ bound to a precursor's leftover group, in which what changes is the group that leaves", "Si–OH, with OH or CH₃ on the centre, in which what changes is the number of CH₃ groups on the centre", "Si(OH)₃–OH with each etchant"], "structures_ang": {"the separate cluster": ["O -0.570 -1.533 0.011", "Si 0.000 -0.001 0.001", "O -1.111 1.107 -0.460", "O 1.263 -0.134 -1.029", "O 0.416 0.558 1.480", "H -1.345 -1.737 0.555", "H -1.536 1.007 -1.324", "H 1.793 0.654 -1.218", "H 1.091 0.079 1.984"], "the reactants' complex": ["O -1.144 1.593 -1.833", "Si -0.223 0.247 -1.937", "O -0.261 -0.264 -3.492", "O 1.363 0.469 -1.643", "O -0.870 -0.820 -0.864", "O -2.498 0.358 0.990", "O -1.998 1.694 0.775", "O 0.767 -2.449 0.565", "O 0.218 1.722 2.220", "O 1.953 0.005 0.963", "H -1.493 1.790 -0.930", "H -1.117 -0.296 -3.943", "H 1.672 0.378 -0.707", "H -0.286 -1.475 -0.405", "H -1.971 -0.171 0.337", "H -1.173 1.722 1.352", "H 0.334 -2.935 1.285", "H 1.281 -3.115 0.080", "H 0.859 1.083 1.822", "H 0.073 1.408 3.126", "H 2.872 -0.013 1.271", "H 1.642 -0.930 0.968"], "saddle 1": ["O 0.996 -2.713 -0.606", "Si 0.555 -1.091 -0.922", "O 1.645 -0.354 0.124", "O 0.925 -1.153 -2.545", "O -1.033 -1.318 -0.402", "O -1.205 0.839 -2.001", "O -0.020 0.759 -1.184", "O -0.630 2.101 0.735", "O 1.757 1.826 1.812", "O -2.125 0.148 1.671", "H 1.791 -3.022 -1.062", "H 2.229 -0.999 0.551", "H 0.823 -0.322 -3.030", "H -1.276 -2.249 -0.291", "H -1.810 -0.440 0.942", "H -1.780 0.161 -1.587", "H 0.207 2.125 1.288", "H -0.310 1.467 -0.196", "H 1.796 1.496 2.723", "H 1.807 1.021 1.242", "H -3.080 0.241 1.531", "H -1.262 1.476 1.206"], "intermediate 1": ["O -0.991 1.068 0.173", "Si 0.672 1.175 -0.083", "O 1.596 -0.084 0.569", "O 0.441 0.290 -1.602", "O 1.453 2.390 -0.939", "O 0.904 2.227 1.375", "O 0.243 1.675 2.552", "O -0.596 -1.938 -1.587", "O 0.932 -2.711 0.362", "O -2.704 -0.947 -0.444", "H -1.237 1.381 1.058", "H 1.973 0.119 1.438", "H 1.202 0.330 -2.199", "H 1.769 3.132 -0.404", "H 0.463 -2.983 1.166", "H -0.063 2.483 2.997", "H -1.505 -1.705 -1.201", "H -0.117 -0.961 -1.650", "H 1.209 -1.771 0.523", "H -0.077 -2.389 -0.838", "H -2.163 -0.144 -0.225", "H -3.403 -0.638 -1.040"], "saddle 2": ["O -0.990 1.054 0.189", "Si 0.669 1.174 -0.065", "O 1.598 -0.084 0.576", "O 0.432 0.271 -1.593", "O 1.437 2.371 -0.950", "O 0.906 2.233 1.377", "O 0.244 1.693 2.558", "O -0.588 -1.927 -1.598", "O 0.955 -2.729 0.370", "O -2.738 -0.936 -0.456", "H -1.236 1.365 1.075", "H 1.980 0.117 1.443", "H 1.190 0.302 -2.196", "H 1.759 3.124 -0.432", "H 0.493 -3.005 1.177", "H -0.058 2.506 2.998", "H -1.496 -1.710 -1.223", "H -0.085 -0.888 -1.630", "H 1.221 -1.787 0.529", "H -0.083 -2.390 -0.859", "H -2.185 -0.145 -0.232", "H -3.426 -0.610 -1.058"], "intermediate 2": ["O -1.801 0.770 -0.327", "Si -0.195 1.132 -0.558", "O 0.895 -0.049 -0.102", "O -0.426 0.195 -2.216", "O 0.343 2.372 -1.531", "O -0.006 2.177 0.856", "O -0.495 1.555 2.075", "O -1.359 -2.214 -2.093", "O 0.005 -2.630 0.207", "O 1.960 0.372 2.437", "H -2.124 1.030 0.549", "H 1.367 0.116 0.744", "H 0.357 0.163 -2.788", "H 0.620 3.169 -1.054", "H -0.542 -2.656 1.006", "H 0.326 1.133 2.424", "H -2.320 -2.222 -1.958", "H -0.817 -0.746 -2.182", "H 0.343 -1.702 0.156", "H -0.965 -2.497 -1.226", "H 2.110 -0.416 2.983", "H 2.724 0.948 2.597"], "intermediate 3": ["O 0.525 0.254 -0.589", "Si 0.719 0.179 1.068", "O 2.012 0.978 1.749", "O -0.593 -0.360 1.937", "O -0.148 1.883 1.193", "O 0.847 -2.479 0.720", "O 1.641 -1.330 1.120", "O 1.493 -2.001 -1.907", "O -2.588 2.044 0.351", "O -1.984 0.376 -1.690", "H 0.942 -0.477 -1.095", "H 2.799 0.430 1.887", "H -0.603 -1.323 2.044", "H 0.333 2.627 0.795", "H -1.924 0.811 -2.554", "H 1.045 -2.528 -0.246", "H 2.421 -2.093 -2.175", "H 0.973 -2.327 -2.659", "H -2.526 1.441 -0.436", "H -3.214 1.619 0.957", "H -1.120 1.951 0.890", "H -1.054 0.328 -1.357"], "saddle 3": ["O 0.626 0.205 -0.651", "Si 0.872 0.055 0.974", "O 2.123 0.867 1.657", "O -0.497 -0.202 1.852", "O -0.060 2.163 0.979", "O 0.858 -2.528 0.584", "O 1.694 -1.452 1.085", "O 1.658 -1.968 -1.982", "O -2.695 2.017 0.393", "O -1.993 0.237 -1.557", "H 1.051 -0.492 -1.206", "H 1.972 1.798 1.871", "H -0.605 -1.109 2.176", "H 0.288 2.715 0.261", "H -1.054 0.187 -1.258", "H 1.136 -2.566 -0.364", "H 2.601 -2.024 -2.207", "H 1.184 -2.284 -2.768", "H -2.581 1.330 -0.311", "H -3.197 1.580 1.097", "H -1.043 2.133 0.820", "H -2.339 -0.661 -1.445"], "the products' complex": ["O 1.562 1.059 -1.578", "Si 0.401 1.824 -0.745", "O 0.384 3.414 -1.115", "O 0.509 1.698 0.870", "O -2.628 -0.583 0.749", "O -2.167 1.641 -0.630", "O -1.006 1.148 -1.354", "O 1.349 -0.587 2.072", "O 1.345 -1.586 -1.777", "O -0.291 -2.005 0.397", "H 1.508 0.064 -1.676", "H 0.793 4.043 -0.502", "H 0.827 0.864 1.295", "H -3.362 -1.102 0.386", "H -1.824 -1.142 0.611", "H -2.407 0.825 -0.096", "H 1.162 -0.610 3.025", "H 2.300 -0.768 1.993", "H 0.899 -1.845 -2.598", "H 0.714 -1.820 -1.052", "H 0.306 -1.594 1.068", "H -0.372 -2.936 0.657"]}, "run_times": ["search by a learned potential (OrbMol-v2) plus a model of solvation, 2 runs (13 to 22 atoms): 121 to 1,036 s each on 16 vCPUs (AMD EPYC, Intel Xeon).", "convergence of saddles, with the descents to their ends, by B3LYP-D4 in C-PCM water, in PySCF, 5 runs (22 atoms): 290 to 634 s each on 8 vCPUs (AMD EPYC, Intel Xeon).", "relaxation of the lowest candidates by B3LYP-D4 in C-PCM water, in PySCF, 5 runs (22 atoms): 217 to 325 s each on 8 vCPUs (AMD EPYC, Intel Xeon).", "vibrations by B3LYP-D4 in C-PCM water, in PySCF, 8 runs (22 atoms): 270 to 614 s each on 16 vCPUs (AMD EPYC).", "def2-TZVPD single points in PySCF, in four functionals in SMD water, and in ωB97M-V also in C-PCM and a vacuum, 14 runs (3 to 22 atoms): 18 to 1,002 s each on 4 vCPUs (AMD EPYC, Intel Xeon).", "search by a learned potential (OrbMol-v2) plus a model of solvation, 4 runs (3 to 10 atoms): 10 to 228 s each on 4 vCPUs (AMD EPYC).", "relaxation of the lowest candidates by B3LYP-D4 in C-PCM water, in PySCF, 5 runs (3 to 13 atoms): 17 to 130 s each on 4 vCPUs (AMD EPYC).", "vibrations by B3LYP-D4 in C-PCM water, in PySCF, 5 runs (3 to 13 atoms): 7 to 184 s each on 4 vCPUs (AMD EPYC, Intel Xeon)."]}